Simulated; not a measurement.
{"formula": "YAg2Si2", "space_group": "I4/mmm", "property": "dilute substitutional solute", "of": {"solute": "B", "on_the_site_of": "Si"}, "method": {"name": "r²SCAN supercell, relaxed in a fixed cell and corrected for its strain", "program": "dft", "known_error": "In pure non-magnetic metals, plain r²SCAN missed 22 measured heats of solution by 0.13 eV on average and up to 0.5, 32 changes of volume by 0.6 Å³ and up to 3.8, with transition metals' the worst, and 18 bindings with a vacancy by 0.07 eV and up to 0.2, and all three heats at saturation were 0.3 to 0.7 eV too high; no compound was checked."}, "notes": ["One atom of B took the place of one of Si in a supercell of 50 atoms that repeats every 9.3 Å, and the atoms were relaxed in the fixed cell."], "structure": {"cell": {"a": 4.137, "c": 10.733}, "sites": [["Y", "2a", 0, 0, 0], ["Ag", "4d", 0, 0.5, 0.25], ["Si", "4e", 0, 0, 0.3937]], "relaxed_in": "r²SCAN", "starting_structure": "a calculated one from the Materials Cloud three-dimensional crystals database, as copied in the data set Massive Atomic Diversity"}, "values": {"replaces": "Si", "heat_of_solution_from_its_element_eV": 1.0, "chemical_potential_of_the_replaced_atom_for_that_heat_from_its_element_eV": -0.17, "heat_of_solution_at_saturation_eV": 1.39, "change_of_volume_Å3_per_solute_atom": -10.0}, "ground_state": {"method": "r²SCAN", "program": "dft", "energy_above_hull_meV_per_atom": 0, "magnetic_order": "none"}, "notes_on_the_results": {"notes": ["Its heat of solution on Si is 1.00 eV, counted from α-rhombohedral B (space group R-3m). That is for the growth of the host that favours the solute most, with a chemical potential, counted from the element at 0 K, of −0.17 eV for Si, in equilibrium with elemental Ag and solid YAgSi from the Materials Project. At saturation the heat on Si is 1.39 eV, with chemical potentials, counted from the elements at 0 K, of −0.39 eV for B and −0.17 eV for Si, in equilibrium with elemental Ag, solid YB₄ from the Materials Project and solid YAgSi from the Materials Project. The higher the heat at saturation, the less dissolves there. The other elements' sites weren't calculated, and may be cheaper.", "Relaxing moves the nearest atoms: 1 Si by 0.19 Å inwards; 4 Ag by 0.14 Å inwards. The B ends 0.09 Å off the site, and as nearest neighbours has 1 Si at 2.00 Å and 4 Ag at 2.50 Å. By the cell's stress and the host's bulk modulus, each atom of B would shrink the crystal by 10.0 Å³, or 55% of a mean atom's volume. For the fixed cell's strain, 0.02 eV has been taken off its energy there. This state has no moments, and no run started with one on the solute.", "No site between the atoms was calculated, and B usually prefers one in a metal. The cell was relaxed again after the B had been pushed 0.3 Å off its place, so that no symmetry could hold it. That gained no more than 0.02 eV. A lower form may still have been missed. Zero-point motion and the entropy of vibrations are left out."]}, "run_times": {"this_property": ["Choice of a supercell: 4 s on 16 vCPUs (AMD EPYC).", "r²SCAN single point, 5 runs: from 22 s (5 atoms, 1,960 k-points) to 4.1 min (50 atoms, 196 k-points) on 16 vCPUs (AMD EPYC), summing to 6.4 min.", "r²SCAN relaxation in a fixed cell, 3 runs (50 atoms, 18 k-points): from 31 s (4 steps) to 40 s (5 steps) on 16 vCPUs (AMD EPYC), summing to 1.9 min.", "Together these used 2.2 vCPU-hours.", "Its runs, timed or not, include those on the perfect crystal, but not any shared ones behind its elements' energies and its competing phases."]}}